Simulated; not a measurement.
{"formula": "CsCu3Zn2Ti2O10Cl", "space_group": "P-3m1", "property": "relaxed structure and formation energy", "method": {"name": "r²SCAN", "program": "dft", "known_error": "On oxides and halides in our tests, it missed measured formation enthalpies by 0.07 eV per atom and volumes by 1% on average."}, "notes": ["A learned potential took the relaxation's first steps, and DFT finished it. No distortion of lower symmetry was looked for, except any that an order of spins or orbitals brings, so the crystal may be unstable against one.", "The hull is built from a list of measured and predicted phases of these elements, in the same method. Most of those were relaxed by a learned potential and then loosely by DFT, which in a few left the potential's cell as it was.", "In our tests the cohesive energies of 22 transition metals missed by 0.4 eV per atom on average, and a compound carries its elements' errors in proportion.", "The states at the Fermi level are averaged over about 0.1 eV.", "A label such as O1 counts that element's sites, in the structure's order.", "Our list of phases has no other structure of this formula, so none was compared."], "caution": "Some of these results are doubtful; see the notes after them.", "values": {"formation_energy_eV_per_atom": -1.837, "energy_above_hull_meV_per_atom": 52, "cohesive_energy_eV_per_atom": 4.7, "band_gap_eV": 0.0, "states_at_fermi_level_per_eV_per_atom": 0.14, "unenhanced_sommerfeld_coefficient_mJ_per_K2_per_mol_of_atoms": 0.33, "density_g_per_cm3": 4.19, "volume_Å3_per_atom": 15.56, "magnetic_order": "none", "dimensions_of_bonding": 3, "is_polar": false, "nearest_neighbours_Å": {"Ti–O": 1.73, "Cu–O": 1.84, "Zn–O": 1.89, "Cu–Cl": 3.18, "Cs–O": 3.67}, "neighbours": {"Cs": "18 O (6 at 3.67 and 12 at 3.96 Å), 6 Zn at 4.06 Å, 6 Ti at 4.13 Å and 2 Cl at 4.22 Å", "Cu": "4 O (2 at 1.84 and 2 at 1.86 Å), 2 Ti at 2.96 Å, 2 Zn at 3.09 Å, 4 Cu at 3.18 Å and 2 Cl at 3.18 Å", "Zn": "5 O (1 at 1.89, 3 at 1.96 and 1 at 2.54 Å)", "Ti": "5 O (1 at 1.73, 3 at 1.88 and 1 at 2.27 Å) [distorted TiO₅ trigonal bipyramid]", "Cl": "6 Cu at 3.18 Å and 2 Cs at 4.22 Å", "O1": "3 Cu at 1.84 Å, 1 Ti at 2.27 Å and 1 Zn at 2.54 Å", "O2": "1 Ti at 1.73 Å, 1 Zn at 1.89 Å (Ti–O–Zn 180°) and 3 Cs at 3.67 Å", "O3": "1 Cu at 1.86 Å, 1 Ti at 1.88 Å, 1 Zn at 1.96 Å and 2 Cs at 3.96 Å"}, "shortest_distances_of_other_pairs_Å": {"Zn–Ti": 3.63}, "lowest_mixture_of_other_formulas": [{"formula": "Cu2ZnO4", "space_group": "Fd-3m", "share_of_atoms": 0.368, "formation_energy_eV_per_atom": -0.931, "structure_is_from": "the Materials Project"}, {"formula": "Zn2Ti3O8", "space_group": "P4_332", "share_of_atoms": 0.342, "formation_energy_eV_per_atom": -2.822, "structure_is_from": "the Materials Project"}, {"formula": "CsCl", "space_group": "Pm-3m", "share_of_atoms": 0.105, "formation_energy_eV_per_atom": -2.248, "structure_is_from": "the Materials Project"}, {"formula": "CuO", "space_group": "C2/c", "share_of_atoms": 0.105, "formation_energy_eV_per_atom": -0.771, "structure_is_from": "the Materials Project"}, {"formula": "TiO2", "space_group": "I4_1/amd", "share_of_atoms": 0.079, "formation_energy_eV_per_atom": -3.326, "structure_is_from": "the Materials Project"}], "energy_above_that_mixture_meV_per_atom": 52}, "structure": {"cell": {"a": 6.359, "c": 8.445}, "sites": [["Cs", "1a", 0, 0, 0], ["Cu", "3f", 0.5, 0, 0.5], ["Zn", "2d", "1/3", "2/3", 0.205], ["Ti", "2d", "1/3", "2/3", 0.7756], ["Cl", "1b", 0, 0, 0.5], ["O", "2d", "1/3", "2/3", 0.5063], ["O", "2d", "1/3", "2/3", 0.9809], ["O", "6i", 0.4982, 0.5018, 0.72]], "relaxed_in": "r²SCAN", "before_relaxation": {"source": "a calculated one from the Open Quantum Materials Database", "space_group": "P-3m1", "cell": {"a": 6.369, "c": 8.483}, "sites": [["Cs", "1a", 0, 0, 0], ["Cu", "3f", 0.5, 0, 0.5], ["Zn", "2d", "1/3", "2/3", 0.2041], ["Ti", "2d", "1/3", "2/3", 0.7726], ["Cl", "1b", 0, 0, 0.5], ["O", "2d", "1/3", "2/3", 0.5081], ["O", "2d", "1/3", "2/3", 0.981], ["O", "6i", 0.4993, 0.5007, 0.7196]]}}, "notes_on_the_results": {"notes": ["The formation energy is relative to bcc Cs, fcc Cu, hcp Zn, ω-Ti (lower in r²SCAN than its usual form), Cl₂ molecules and O₂ molecules.", "The TiO₂ in the mixture lies 14 meV per atom below its usual form, which is in space group P4_2/mnm (COD 9001681).", "No lower state came from starting with parallel or opposed spins.", "By the formula's charges, there are holes on its Cu or its anions, which r²SCAN may spread too far. So the real crystal may have moments or a gap, as most other salts with such holes do in our calculations."]}, "run_times": {"relaxation_and_ground_state": ["The learned potential PET-MAD, first guess at the structure, which DFT may not use (19 atoms): 13 s on 4 vCPUs (AMD EPYC).", "r²SCAN single point, 2 runs (19 atoms): 8 s (108 k-points, light settings) and 30 s (36 k-points, spin-polarised) on 4 vCPUs.", "r²SCAN single point, 7 runs (spin-polarised, light settings): from 9 s (19 atoms, 108 k-points) to 55 s (38 atoms, 54 k-points) on 16 vCPUs, summing to 2.7 min.", "r²SCAN relaxation, 3 runs (19 atoms): from 29 s (384 k-points, 2 steps) to 4.2 min (144 k-points, spin-polarised, 11 steps) on 16 vCPUs, summing to 8.0 min.", "r²SCAN single point with band energies (19 atoms, 144 k-points, bands at 98 k-points): 18 s on 16 vCPUs (AMD EPYC).", "Together these used 3.0 vCPU-hours."]}}